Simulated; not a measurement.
{"film": "amorphous In–Ga–Zn oxide (In:Ga:Zn = 3:1:1)", "defect": "one added H", "method": "Plane-wave PAW DFT in VASP 6.6.1, with the potentials In_d, Ga_d_GW, Zn, O and H, at 450 eV, in a periodic amorphous cell of about 72 metal atoms, made self-consistent at the one k-point (¼, ¼, ¼). Each run begins with a rough one in PBEsol, which in a charged cell gives a BRMIX warning, as it starts from neutral atoms. Every run is a single point at a structure that r²SCAN relaxed in our DFT code, in a cell that a learned potential had quenched. A defect's structure is a minimum from a search about one site. It needn't be the lowest there, nor its charge the stable one. The cell has one defect for about 100 O, and a uniform background cancels any charge. Its O are matched to the perfect film's by the least movement, which also names any vacant site, and a distance from the defect is from the nearest of that site and its H. The O K edge is the absorption of X-rays by one O's 1s electron, in the dipole approximation, as the mean of three polarisations. The cell is made self-consistent, without spin, with a whole 1s electron or half of one taken from that O and from the cell, in the meta-GGA r²SCAN or LAK. With that density held, the empty levels are found at four special k-points. A line's energy is its level, plus the cost in total energy of the whole hole in the same functional, plus one constant for each method, which puts crystalline ZnO's highest peak at 537.6 eV, the median of seven published spectra, which span 1.1 eV. Lines are Gaussians, 1 eV wide at half height, and there are no vibrations or excitations of a second electron. Everything is for 528 to 548 eV. The edge is where the cross-section first reaches 0.25 Mb, the mean energy is weighted by it, and a peak is a maximum that stands out by 3% of the highest. An initial-state shift is the depth of r²SCAN's 1s level with no hole, less the mean in the perfect cell. For that, the levels of the half of the atoms that lie furthest from the defect are aligned with the perfect cell's. The O is the hydroxyl's, or at a vacancy the one within 4 Å whose level the vacancy changes most, up or down. It's compared with the O at the same site of the perfect film. A film's spectrum would be the mean over all its O. The initial-state shifts aren't corrected for the charged defect's periodic images or background. In, Ga and Zn count as bonded to O within 2.65, 2.35 and 2.5 Å, and to H within 2.45, 2.2 and 2.25, and H to O within 1.3.", "film's_making": "The film is modelled by 8 cubic, periodic and stoichiometric cells of 168 atoms, with no surface and no hydrogen of their own. A learned potential cooled each from a melt, at 10 K/ps from 1,900 to 700 K, at no pressure. r²SCAN relaxed the cells to zero pressure, though a cube keeps a shear stress of about 1 GPa, and aged them: it put a vacancy (neutral, and +2) or a proton at each O, or a hydride beside each metal atom, relaxed, undid that and relaxed again, and kept any form that was over 0.04 eV lower with no O–O or metal–metal bond. A wider search can still find lower ones. A sputtered or ALD film isn't made so, and its structure may differ.", "known_errors": "At three sites in r²SCAN with a whole hole, a 3×3×3 mesh in place of the four k-points changed the cross-section by 1% on average, and moved the edge and peaks by at most 0.1 eV, though a faint peak can come or go. No larger cell was tried, and no second code has repeated a spectrum.", "lab_check": "Six measured peaks of crystalline β-Ga₂O₃, In₂O₃ and Mg(OH)₂ were compared with our nearest ones. On the scale that we had fixed beforehand, from the highest peaks of ZnO and MgO, r²SCAN's with a whole hole were 1.0 eV off on average, or 30% of the peaks' spacing, which misses our bar of 15%. That matched different peaks of MgO, so after seeing the spectra we set the scale here on ZnO alone. On it the miss is 0.5 eV (15%) with a whole hole in either functional, which is no fresh test. Half a hole does as well on the oxides, but gives no separate first peak in the hydroxide. The heights weren't checked, and we found no measured spectrum of a film like these or of a defect.", "series": "O K edges: added H atoms in amorphous In–Ga–Zn oxide (In:Ga:Zn = 3:1:1)", "cell": {"name": "cell 6, site 84", "atoms_with_no_defect": "In42 Ga14 Zn14 O98", "side_Å": 13.04, "film's_density_g/cm³": 6.27}, "charge": "+1", "hydrogen_is": "a hydroxyl", "atoms_within_4_Å_of_the_defect_or_described_below,_by_their_numbers_in_this_cell,_xyz_in_Å": "H 168: 0.00 0.00 0.00; O 106: 0.06 0.39 0.91; O 116: -0.39 -0.82 -1.58; In 36: -2.08 0.73 0.93; Zn 59: 1.57 -0.47 -1.96; In 24: 1.90 -1.02 1.38; O 157: 2.55 0.15 -0.38; O 101: 0.75 -2.45 0.49; O 84: -1.89 1.69 -0.92; In 33: 2.09 1.92 0.80; Ga 55: -0.08 -2.68 -1.25; In 15: -1.97 0.11 -2.68; O 132: 0.88 3.28 -0.19; In 16: -0.21 2.92 -1.81; O 142: -1.74 -3.25 -0.11; O 76: -1.80 1.04 3.07; O 74: 2.86 0.66 2.27; O 153: 1.74 -2.40 -2.32; O 166: -0.42 1.61 -3.42; O 75: 1.26 -1.12 3.41; O 102: -3.74 -0.54 0.77; In 3: -0.70 -0.62 3.89", "O": "atom 106", "is": "a hydroxyl's O", "neighbours_(and_how_many_O_each_metal_has)": "In at 2.17 Å (5 O), In at 2.37 Å (6 O), In at 2.55 Å (6 O); H at 0.993 Å", "from_the_defect_Å": 0.99, "in_the_perfect_film": "In at 2.14 Å (5 O), In at 2.32 Å (6 O), In at 2.34 Å (6 O), In at 2.41 Å (6 O)", "moved_from_there_Å": 0.71, "initial-state_shift_in_r²SCAN_eV": 0.74, "of_which_the_change_from_the_perfect_film_eV": 0.86, "absorption_in_the_perfect_film": {"cross-section_in_Mb_at_every_0.5_eV_from_528_eV": {"r²SCAN, whole hole": "0.00 0.00 0.00 0.01 0.05 0.14 0.29 0.51 0.70 0.81 0.88 0.94 0.84 0.74 0.69 0.58 0.52 0.55 0.61 0.72 0.76 0.77 0.75 0.59 0.44 0.38 0.33 0.28 0.25 0.25 0.25 0.29 0.32 0.31 0.31 0.32 0.33 0.34 0.36 0.36 0.36", "r²SCAN, half a hole": "0.00 0.00 0.01 0.03 0.07 0.17 0.36 0.60 0.79 0.84 0.93 1.00 0.95 0.92 0.81 0.68 0.67 0.68 0.77 0.87 0.95 1.04 0.94 0.74 0.61 0.49 0.40 0.34 0.31 0.28 0.31 0.36 0.37 0.36 0.36 0.36 0.36 0.39 0.38 0.37 0.40", "LAK, whole hole": "0.00 0.00 0.00 0.01 0.07 0.18 0.32 0.50 0.65 0.75 0.84 0.91 0.85 0.77 0.68 0.55 0.50 0.54 0.60 0.70 0.73 0.73 0.71 0.57 0.43 0.37 0.33 0.28 0.25 0.25 0.26 0.29 0.32 0.31 0.31 0.32 0.33 0.33 0.36 0.36 0.37"}, "peaks_in_eV_(and_Mb)": {"r²SCAN, whole hole": "533.5 (0.94), 538.6 (0.78)", "r²SCAN, half a hole": "533.4 (1.00), 538.5 (1.04)", "LAK, whole hole": "533.5 (0.92), 538.6 (0.73)"}, "edge_eV": {"r²SCAN, whole hole": 530.89, "r²SCAN, half a hole": 530.74, "LAK, whole hole": 530.78}, "mean_energy_eV": {"r²SCAN, whole hole": 537.84, "r²SCAN, half a hole": 537.85, "LAK, whole hole": 537.83}}, "absorption_with_the_defect": {"cross-section_in_Mb_at_every_0.5_eV_from_528_eV": {"r²SCAN, whole hole": "0.00 0.00 0.00 0.00 0.00 0.00 0.00 0.02 0.08 0.18 0.38 0.57 0.62 0.60 0.66 0.74 0.85 1.02 1.09 1.12 1.27 1.20 0.89 0.66 0.63 0.64 0.61 0.63 0.63 0.50 0.36 0.30 0.30 0.32 0.34 0.38 0.40 0.37 0.33 0.32 0.32", "r²SCAN, half a hole": "0.00 0.00 0.00 0.00 0.00 0.00 0.01 0.04 0.09 0.21 0.40 0.57 0.62 0.62 0.62 0.60 0.67 0.80 0.80 0.76 0.87 1.11 1.16 1.13 1.20 1.07 0.88 0.95 0.94 0.71 0.51 0.41 0.39 0.40 0.45 0.49 0.45 0.41 0.39 0.39 0.39", "LAK, whole hole": "0.00 0.00 0.00 0.00 0.00 0.00 0.00 0.02 0.07 0.16 0.33 0.53 0.61 0.60 0.65 0.76 0.85 0.99 1.12 1.16 1.25 1.20 0.89 0.63 0.57 0.59 0.59 0.59 0.61 0.53 0.40 0.32 0.30 0.31 0.34 0.38 0.40 0.38 0.33 0.30 0.31"}, "peaks_in_eV_(and_Mb)": {"r²SCAN, whole hole": "538.1 (1.29), 545.9 (0.40)", "r²SCAN, half a hole": "536.7 (0.82), 538.8 (1.18), 540.0 (1.20), 541.7 (0.98), 545.4 (0.49)", "LAK, whole hole": "538.2 (1.27), 546.0 (0.40)"}, "edge_eV": {"r²SCAN, whole hole": 532.71, "r²SCAN, half a hole": 532.63, "LAK, whole hole": 532.79}, "mean_energy_eV": {"r²SCAN, whole hole": 539.12, "r²SCAN, half a hole": 539.69, "LAK, whole hole": 539.14}}, "change_from_the_perfect_film_eV": {"edge": {"r²SCAN, whole hole": 1.82, "r²SCAN, half a hole": 1.89, "LAK, whole hole": 2.01}, "mean energy": {"r²SCAN, whole hole": 1.28, "r²SCAN, half a hole": 1.85, "LAK, whole hole": 1.31}}, "run_times": ["r²SCAN ground state, with core levels and field gradients, in VASP, 2 runs (168 to 169 atoms): 887 to 889 s each on 16 vCPUs (AMD EPYC, Intel Xeon).", "r²SCAN single point with a core hole, and its absorption at that density, in VASP, 2 runs (168 to 169 atoms): 1,933 to 2,111 s each on 16 vCPUs (AMD EPYC).", "r²SCAN single point with half a core hole, and its absorption at that density, in VASP, 2 runs (168 to 169 atoms): 2,762 to 3,015 s each on 16 vCPUs (AMD EPYC).", "LAK single point with a core hole, and its absorption at that density, in VASP, 2 runs (168 to 169 atoms): 2,331 to 2,408 s each on 16 vCPUs (AMD EPYC, Intel Xeon).", "LAK ground state, with core levels and field gradients, in VASP, 2 runs (168 to 169 atoms): 919 to 1,070 s each on 16 vCPUs (AMD EPYC)."]}